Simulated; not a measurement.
{"formula": "Ba3NF3", "space_group": "P2_1/m", "property": "point defect", "of": {"defect": "O on F's site", "site": ["F", "2e", 0.0103, 0.25, 0.108]}, "method": {"name": "HSE06 supercell at one k-point, with the atoms held where r²SCAN left them after a search in PBEsol, and corrected for its size", "program": "VASP 6.6.1, with our DFT code for the band gap and the permittivities, and pydefect 0.10.1 for the correction"}, "notes": ["Only the nearest neighbours are listed, so longer bonds may be left out.", "The remaining notes are on the crystal's structure and ground state.", "The gap in r²SCAN is typically 20 to 30% too narrow, by our tests."], "caution": "Some of these results are doubtful; see the notes after them.", "structure": {"cell": {"a": 7.602, "b": 4.052, "c": 10.602, "beta": 102.14}, "sites": [["Ba", "2e", 0.0831, 0.25, 0.3677], ["Ba", "2e", 0.2247, 0.25, 0.9244], ["Ba", "2e", 0.5933, 0.25, 0.3453], ["N", "2e", 0.1675, 0.25, 0.657], ["F", "2e", 0.0103, 0.25, 0.108], ["F", "2e", 0.5544, 0.25, 0.0977], ["F", "2e", 0.6478, 0.25, 0.6053]], "relaxed_in": "r²SCAN", "starting_structure": "a calculated one from the Alexandria database"}, "values": {"host_band_gap_eV": 2.27, "stable_charges": null, "transition_levels": [{"charges": "0/-1", "above_valence_band_eV": null, "below_conduction_band_eV": null}]}, "ground_state": {"method": "r²SCAN", "program": "our DFT code", "energy_above_hull_meV_per_atom": 41, "magnetic_order": "none"}, "notes_on_the_results": {"notes": ["Charges from +1 to −1 were calculated, in a supercell of 56 atoms whose images lie 11.1 Å apart. There, at one mean-value k-point, away from Γ, VASP relaxed ten defect structures with PBEsol, and then, with r²SCAN, the best at each charge that the defect held. A relaxation stops, often at its first step in the second functional, once it is predicted to gain under 4 meV more in the first or 8 meV in the second, and that gain is counted. One that runs out of steps may have up to 50 meV left. The size correction (after Kumagai and Oba) uses a static permittivity of 14 to 37 by axis. Of three sites it is on the one that is lowest at a charge of −1, by 0.04 and 0.07 eV in PBEsol. Its other charges were started only there, and on another site its levels may differ.", "VASP then ran HSE06 on two of the defect's structures and on the perfect cell, with the atoms held. Those are the states that were stable in r²SCAN or might become so, and the hybrid hasn't tested any other charge. The valence-band top is the perfect cell's highest level, moved by r²SCAN's step from its k-point to the true top, and the gap of 2.3 eV is HSE06's by our DFT code.", "The study in r²SCAN has these doubts. A hole traps itself beside it by 0.53 eV, and in the perfect crystal by 0.48 eV, so the defect hardly binds it, and the energy and levels at a charge of 0 aren't counted. The hybrid ran only on its structures, so a level beside a charge of 0 isn't settled here either.", "As the Fermi level rises through the gap, the defect's charge seems to go from 0 to −1. (0/−1) isn't settled, and came out 0.45 eV above the valence-band top and 1.83 eV below the conduction-band bottom. No positive state was found to be stable in the gap (but no starting structure put a second hole into the first one's distortion).", "Counting from the valence-band top, the study from r²SCAN's energies, in the same gap, has (0/−1) at 0.53 eV. That study's energy at a charge of 0 isn't plain r²SCAN's, whose self-interaction tends to spread a carrier. The trapped hole's energy is taken from its orbital, as calculated in the same structure without that carrier. Not all of that study's levels are settled.", "At a charge of −1, it has 4 Ba at 2.56 to 2.59 Å and 2 F at 3.13 Å, where F had 4 Ba at 2.67 to 2.79 Å and 2 F at 3.04 Å. At a charge of 0, with one unpaired electron and 78% of the atoms' spin on one N, it has 4 Ba at 2.54 to 2.58 Å and 2 F at 3.14 Å, where F had 4 Ba at 2.67 to 2.79 Å and 2 F at 3.04 Å.", "With self-interaction taken out, the study in r²SCAN traps a hole 0.53 eV from the valence-band top, at a charge of 0. Methods can differ by half an eV or more on such a carrier, even on one structure."], "on_the_method": {"known_error": "Only two deep acceptors' levels were checked, which were 0.06 and 0.13 eV deeper than measured."}}, "run_times": {"this_property": ["Our DFT code, r²SCAN single point (14 atoms, 30 k-points): 10 s on 4 vCPUs (Intel Xeon).", "Our DFT code, HSE06 single point with band energies (14 atoms, 30 k-points, bands at 5 k-points): 84 s on 16 vCPUs (AMD EPYC).", "Our DFT code, r²SCAN single point with band energies (14 atoms, 70 k-points, bands at 4 k-points): 17 s on 4 vCPUs (Intel Xeon).", "Our DFT code, r²SCAN DFPT Γ-point phonons, permittivity and Born charges with their ground state (14 atoms, 48 k-points, further k-points of its own for the field's response): 52 s on 16 vCPUs (AMD EPYC).", "pydefect, finite-size charge corrections, 16 runs: 2 to 4 s each on 4 vCPUs, summing to 45 s.", "Its runs, timed or not, include those on the perfect crystal, and the semilocal search for the defect's structures."]}}